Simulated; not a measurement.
{"formula": "CaAgSb", "space_group": "Pnma", "property": "point defect", "of": {"defect": "Li on Ca's site"}, "method": {"name": "r²SCAN supercell at one k-point, searched from several starting structures in PBEsol, corrected for its size, and set against HSE06's band edges", "program": "VASP 6.6.1, with our DFT code for the band edges and the permittivity, and pydefect 0.10.1 for the correction", "known_error": "Twenty-four acceptors' levels were 0.26 eV from measured ones on average, and mostly too deep; formation energies were 0.5 eV off for Schottky and Frenkel pairs, nearly all in halides, and a like calculation of neutral oxygen vacancies was 0.8 eV off."}, "notes": ["Charges from +1 to −1 were calculated, in a supercell of 48 atoms whose images lie 11.5 Å apart. There, at one mean-value k-point, away from Γ, VASP relaxed six defect structures with PBEsol, and then, with r²SCAN, the best at each charge that the defect held. A relaxation stops, often at its first step in the second functional, once it is predicted to gain under 4 meV more in the first or 8 meV in the second, and that gain is counted. One that runs out of steps may have up to 50 meV left. The size correction (after Kumagai and Oba) uses a static permittivity of 19 to 21 by axis.", "Only the nearest neighbours are listed, so longer bonds may be left out.", "The remaining notes are on the crystal's structure and ground state.", "A real form can lie above another if it is made at high pressure or temperature. DFT can also misrank two forms, as r²SCAN puts rutile above anatase, and hcp Co above bcc."], "caution": "Some of these results are doubtful; see the notes after them.", "values": {"host_band_gap_eV": 0.42, "stable_charges": [0, -1], "transition_levels": [{"charges": "0/-1", "above_valence_band_eV": 0.01, "below_conduction_band_eV": 0.41, "kind": "shallow acceptor"}], "formation_energy_with_fermi_level_at_valence_band_top_eV": {"0": -0.17, "-1": -0.16}, "formation_energy_with_fermi_level_in_mid_gap_eV": -0.37, "growth_for_these_energies": {"favours_the_defect": "most", "chemical_potentials_from_elements_at_0_K_eV": {"Li": -1.01, "Ca": -2.4}, "in_equilibrium_with": ["elemental Ag", "elemental Sb", "solid Li₂AgSb from the Materials Project"]}}, "structure": {"cell": {"a": 7.713, "b": 4.586, "c": 8.47}, "sites": [["Ca", "4c", 0.0223, 0.25, 0.1932], ["Ag", "4c", 0.1382, 0.25, 0.5634], ["Sb", "4c", 0.2566, 0.25, 0.8847]], "relaxed_in": "r²SCAN", "starting_structure": "a measured one from the Crystallography Open Database"}, "ground_state": {"method": "r²SCAN", "program": "our DFT code", "energy_above_hull_meV_per_atom": 7, "magnetic_order": "none"}, "notes_on_the_results": {"notes": ["Its formation energy is below zero at every Fermi level, so either the crystal takes up this defect in bulk, or a competing phase that would limit it isn't listed.", "Aligned by the mean electrostatic potential, HSE06's valence-band top lies 0.16 eV below r²SCAN's, and its conduction-band bottom 0.09 eV above r²SCAN's, whose gap is 0.16 eV with the supercell's settings. These values leave out spin–orbit coupling, which narrows the ground state's gap by 0.07 eV. Unless it is said below, a deep level stays put while those edges move, so its depth changes by that edge's shift.", "The level (0/−1) is shallow: no deeper state of its hole was found by a search that began in PBEsol, and a hydrogen-like model with a calculated band mass of 0.17 free-electron masses binds it by under 0.01 eV.", "At a charge of −1, it has 5 Sb at 3.05 to 3.29 Å and 6 Ag at 3.19 to 3.69 Å, where Ca had 5 Sb at 3.18 to 3.29 Å and 6 Ag at 3.26 to 3.67 Å.", "The remaining notes are on the crystal's structure and ground state.", "The crystal lies 7 meV per atom above another structure of this formula, one built by analogy with a form of CaAgAs, in space group P-62m.", "In r²SCAN, a gap as narrow as this crystal's is often half the real one, or less."]}, "run_times": {"this_property": ["Our DFT code, r²SCAN single point (12 atoms, 45 k-points): 9 s on 4 vCPUs (AMD EPYC).", "Our DFT code, HSE06 single point with band energies, 4 runs (12 atoms, 54 k-points): from 2.4 min (bands at 4 k-points) to 4.7 min (bands at 13 k-points) on 16 vCPUs (AMD EPYC), summing to 13 min.", "Our DFT code, r²SCAN single point with band energies (12 atoms, 72 k-points, bands at 4 k-points): 13 s on 4 vCPUs (AMD EPYC).", "Our DFT code, r²SCAN DFPT Γ-point phonons, permittivity and Born charges with their ground state (12 atoms, 144 k-points, further k-points of its own for the field's response): 4.0 min on 16 vCPUs (AMD EPYC).", "pydefect, finite-size charge corrections, 5 runs: 3 s each on 4 vCPUs (AMD EPYC), summing to 15 s.", "Its runs, timed or not, include those on the perfect crystal, and any on an element, but not those behind its hull of competing phases."]}}